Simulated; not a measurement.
{"formula": "Sc2NiIrAl4", "space_group": "Amm2", "property": "plasma frequency and Fermi velocity", "method": {"name": "r²SCAN", "program": "The DFT code and BoltzTraP2 26.3.1", "known_error": "In our tests on 28 metals, its plasma frequencies missed the measured ones by 13% in the median and were mostly too high, most of all in the magnets Fe and FeSn, at 1.7 and 2.6 times the measured."}, "notes": ["BoltzTraP2 interpolated the bands from 684 irreducible k-points. The sums over the Fermi surface are at 300 K, without spin–orbit coupling. The plasma frequency is Drude's, unscreened. All electrons are taken to have one mean free path λ, which isn't calculated. Correlations that make electrons heavier are left out."], "structure": {"cell": {"a": 6.84, "b": 4.047, "c": 9.549}, "sites": [["Sc", "2a", 0, 0, 0], ["Sc", "2b", 0.5, 0, 0.137], ["Ni", "2a", 0, 0, 0.276], ["Ir", "2b", 0.5, 0, 0.8544], ["Al", "4c", 0.191, 0, 0.7125], ["Al", "4c", 0.2945, 0, 0.4183]], "relaxed_in": "r²SCAN", "starting_structure": "a calculated one from the Open Quantum Materials Database"}, "values": {"plasma_frequency_eV": 3.95, "rms_fermi_velocity_1e5_m_per_s": 4.17, "resistivity_times_mean_free_path_1e-16_ohm_m2": 14.5, "lowest_plasma_frequency_eV": 3.2, "highest_plasma_frequency_eV": 4.74, "resistivity_times_mean_free_path_along_best_axis_1e-16_ohm_m2": 11.0, "resistivity_times_mean_free_path_along_worst_axis_1e-16_ohm_m2": 19.3}, "ground_state": {"method": "r²SCAN", "program": "dft", "energy_above_hull_meV_per_atom": 40, "magnetic_order": "none"}, "notes_on_the_results": {"notes": ["The plasma frequency is 4.74 eV along b, 3.74 along c and 3.20 along a, with a root mean square of 3.95. On their own k-mesh, these sums have 0.57 states per eV and atom at the Fermi level.", "The resistivity times λ is 11.0 × 10⁻¹⁶ Ω m² along b, 15.5 along c and 19.3 along a, with a harmonic mean of 14.5."]}, "run_times": {"this_property": ["r²SCAN single point with band energies (8 atoms, 320 k-points, bands at 108 k-points): 13 s on 4 vCPUs (AMD EPYC).", "r²SCAN single point with band energies, 4 runs (8 atoms, 320 k-points): from 10 s (bands at 283 k-points) to 17 s (bands at 684 k-points) on 16 vCPUs (AMD EPYC), summing to 55 s.", "BoltzTraP2, band interpolation and Boltzmann transport, 3 runs (8 atoms, 5 bands): from 5 s (108 irreducible k-points) to 6 s (684 irreducible k-points) on 4 vCPUs, summing to 16 s.", "Together these used 17 vCPU-minutes."]}}